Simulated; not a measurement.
{"series": "Si2H6* + F* → SiH3SiH2* + HF* on tetragonal WSi₂(112)", "what_changes": "the layer that covers the face", "about": "These values are gathered from the members' own records, and the series may have further members that aren't given here. A pair of members is compared in the methods that have both. The methods disagree on it if two put it in opposite orders, each by more than any stated margin, and it's otherwise too close to tell if one is within that margin. Signs are counted likewise. A percentage is null where the mean size is within the margin. Agreement between methods doesn't show that they're right.", "quantities": [{"quantity": "the top above the reactants, in eV", "methods_and_checks": ["Plane-wave PAW DFT. rev-vdW-DF2 made the structures and vibrations, from starts that learned potentials proposed, and r²SCAN+rVV10, optB88-vdW and RPBE are single points on those structures. optB88-vdW is close kin to rev-vdW-DF2, so their agreement shows little. RPBE has no dispersion, so it binds large fragments too weakly, to the slab and to each other. A star marks what is adsorbed. Energies are electronic, with no zero-point energy unless they say so. PET-MAD ran with D3 dispersion. A covered cell keeps its whole layer, and no barrier to getting through that is counted. Against 15 barriers of small molecules on Ru, Rh, Ir and NiAl, derived from measurements (three are those of functionals that match molecular beams, one of them RPBE), the mean absolute error was 0.41 eV (46% of the mean size) in rev-vdW-DF2, 0.50 (55%) in r²SCAN+rVV10, 0.35 (39%) in optB88-vdW and 0.16 (18%) in RPBE. On average rev-vdW-DF2 put the 7 from the gas 0.56 eV (77%) too low, the 5 splittings on the surface 0.29 eV (31%) too low and the 3 recombinations 0.28 eV (22%) too high. In rev-vdW-DF2, 29 differences between them of over 0.2 eV (0.87 on average) were 58% off, and 86% had the right sign. So rev-vdW-DF2 missed our pass mark (0.2 eV and 25%, with differences under 50% off and 85% right in sign). RPBE met it. Trends between faces are barely tested. No measured case had a halogen, a precursor or a large ligand, or was on Mo or a silicide. That check is of clean faces. Among spectators only two values were checked, water's binding among O on Ru and CO's barrier to burning among O on Rh (with 0.44 of a layer, against the measured 0.5), and the mean absolute error was 0.18 eV (20% of the mean size) in rev-vdW-DF2, 0.33 (37%) in r²SCAN+rVV10, 0.18 (21%) in optB88-vdW and 0.27 (30%) in RPBE. These are too few for a pass."], "members": [{"member": "none", "rev-vdW-DF2": 1.9, "r²SCAN+rVV10": 2.01, "optB88-vdW": 2.02, "RPBE": 2.05}, {"member": "F*, 18 in the cell, or 14.5 a nm²", "note": "Its own record lists doubts. ", "r²SCAN+rVV10": 2.48, "optB88-vdW": 2.51, "RPBE": 2.72}]}]}